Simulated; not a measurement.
{"formula": "WMoS4", "space_group": "Cmm2", "property": "large polarons", "method": {"name": "r²SCAN+rVV10, by Fröhlich's model and Feynman's solution of it, from the band masses, the Born charges and the vibrations at Γ, with the response to a field in r²SCAN", "program": "dft", "known_error": "In our tests on six simple semiconductors and halides, the electrons' coupling lay within 20% of the value that follows from measurements in five (listed by Devreese, arXiv:cond-mat/0004497) and was half of it in CuCl (whose measured phonon we took from memory), and holes, edges of d or f bands and compounds of Pb, Bi or Po weren't tested."}, "notes": ["Spin–orbit coupling is left out. Where the edge is made of the p, d or f levels of W, it can change a mass severalfold, and the other values change with the mass.", "Masses are in electron masses, at the polar phonons' energy from each band edge, and α is the Fröhlich coupling. The model leaves out short-range forces, which can trap a carrier whatever its α.", "Here k is in the reciprocal vectors of the cell that is given."], "caution": "Some of these results are doubtful; see the notes after them.", "values": {"electron_frohlich_coupling": null, "electron_polaron_binding_meV": null, "electron_polaron_mass_m_e": null, "hole_frohlich_coupling": 0.009, "hole_polaron_binding_meV": 0.38, "hole_polaron_mass_m_e": 0.76, "mean_longitudinal_polar_phonon_meV": 42}, "structure": {"cell": {"a": 3.179, "b": 12.644, "c": 5.488}, "sites": [["W", "2a", 0, 0, 0], ["Mo", "2b", 0, 0.5, 0.4978], ["S", "4e", 0, 0.1233, 0.3318], ["S", "4e", 0, 0.3769, 0.833]], "relaxed_in": "r²SCAN+rVV10", "starting_structure": "a calculated one from the Open Quantum Materials Database"}, "ground_state": {"method": "r²SCAN+rVV10", "program": "dft", "energy_above_hull_meV_per_atom": 3, "magnetic_order": "none"}, "notes_on_the_results": {"notes": ["ε∞ is 10.95 and ε₀ is 11.0, and 1/ε∞ − 1/ε₀, as a mean over directions, is 0.000571. The longitudinal polar modes that screen most lie between 26 and 57 meV.", "Electrons, at a point near k = (0.19, 0, 0.5): the conductivity mass is 0.69, and α uses ⟨√m⟩² = 0.70. Summed over the polar modes, α is 0.01, and with a mean phonon of 42 meV the length √(ħ/2mω) is 11.4 Å. The polaron is bound by 0.36 meV, and its mass is 0.70. None of these numbers for the electrons counts as a value, since in r²SCAN+rVV10 another valley at a point near k = (0.34, 0, 0), or a flat stretch of the band, lies within 0.05 eV of their edge, and the model leaves that out.", "Holes, at the zone-boundary point k = (0, 1, 0): the conductivity mass is 0.76, and α uses ⟨√m⟩² = 0.77. Summed over the polar modes, α is 0.01, and with a mean phonon of 42 meV the length √(ħ/2mω) is 10.9 Å. The polaron is bound by 0.38 meV, and its mass is 0.76.", "In this method a strain lowers the structure's energy, so it is mechanically unstable, and these values are for it undistorted.", "With so narrow a calculated gap, ε∞ and a light band's mass can be far off, and the polarons' values with them.", "The remaining notes are on the crystal's structure and ground state.", "At its size, the gap in r²SCAN+rVV10 is typically 20 to 40% too narrow, by our tests, and can be under half the real one."]}, "run_times": {"this_property": ["r²SCAN+rVV10 finite-difference Γ-point phonons with their ground state (6 atoms, 160 k-points): 29 s on 16 vCPUs (AMD EPYC).", "r²SCAN DFPT permittivity and Born charges with their ground state (6 atoms, 160 k-points, further k-points of its own for the field's response): 11 s on 16 vCPUs (AMD EPYC).", "r²SCAN+rVV10 single point with band energies, 3 runs (6 atoms, 120 k-points): from 7 s (bands at 10 k-points) to 9 s (bands at 98 k-points) on 4 vCPUs (AMD EPYC), summing to 24 s.", "Together these used 12 vCPU-minutes."]}}